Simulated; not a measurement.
{"material": "amorphous Al₅₃Ba₄₇ oxide", "nominal_atomic_percent": {"Al": 23.4, "Ba": 20.75, "O": 55.85}, "how_its_cells_were_made": "The learned potential PET-MAD-S 1.6 cooled 6 melts of about 102 atoms (starting temperature 3800 to 4300 K) at 84 to 94 K/ps, with its pressure corrected to DFT's, to 45% of their starting temperature, and then to 300 K in a few ps. VASP, in r²SCAN+rVV10 without spin, then relaxed each glass's atoms and volume at 0 K. Springs kept the hot anions from pairing. So fast a quench leaves more disorder than a real glass has, and the composition may really crystallise or unmix.", "cells": 6, "density": {"method": "The volume that VASP's r²SCAN+rVV10 gave after the learned potential's quench.", "known_error": "It was 4% from the measured density (root mean square) in 45 oxide glasses and dense films.", "g_per_cm3": 4.35}, "thermal_conductivity": {"method": "Calculated by the harmonic theory of Allen and Feldman, in r²SCAN+rVV10 without spin, by our plane-wave PAW DFT code. That relaxed each cell's atoms again at its volume, to 0.003 eV/Å, and found its force constants by perturbation theory, at 500 eV and Γ. They were interpolated to 4×4×4 wavevectors, with the long-ranged forces of the Born charges. A mode's diffusivity sums its couplings to the others by the heat flux, and we gave that sum's delta function a Gaussian's standard deviation of 0.98 to 1 meV, which is four spacings of the lower half of the modes. The modes have Bose–Einstein statistics, and the structure is frozen at every temperature. Anharmonicity, the long free paths of sound waves, any electrons' heat and a film's interfaces are left out.", "known_error": "It usually reads low, and it failed its check on films. For about 55 bulk oxide glasses at room temperature, it gave a median 0.8 of the measured value, and 0.65 to 1.1 for eight in ten. About a quarter of those were measured as diffusivities, which we multiplied by our own heat capacities. For 19 oxide and nitride films the median was 0.8 too, but that range was 0.5 to 1.6, and it predicted the changes between one laboratory's films no better than assuming none. In–Zn and In–Ga–Zn oxides read 0.45 to 0.75, and no oxide of Hf or Zr could be checked. Other temperatures are nearly unchecked, and the cold values can be much lower still, as Si₃N₄'s was at 100 K.", "numerical_tests": "In tests on three to fourteen oxide cells each, other k-points, a higher cutoff or HSE06 moved the value at 300 K by under 2%. Twice the atoms moved Al₂O₃'s by 2%, and SiO₂'s by −1 ± 8%. VASP's force constants, with our own sum, agreed within 3% in two cells.", "at_300_k_w_per_m_k": 0.596, "its_standard_error_over_the_cells": 0.01, "by_cell_at_300_k_w_per_m_k": {"1": 0.634, "2": 0.605, "3": 0.619, "4": 0.545, "5": 0.583, "6": 0.591}, "thermal_diffusivity_at_300_k_mm2_per_s": 0.322, "by_temperature_w_per_m_k": {"100 K": 0.331, "150 K": 0.438, "200 K": 0.511, "250 K": 0.561, "300 K": 0.596, "400 K": 0.641, "500 K": 0.666, "600 K": 0.681}}, "minimum_thermal_conductivity": {"method": "Cahill and Pohl's formula, for comparison, with the speeds of sound from Voigt's averages of VASP's r²SCAN+rVV10 elastic constants. For those a learned potential proposed how the ions follow a strain.", "known_error": "For about 75 oxides and nitrides, the value at 300 K was a median 1.0 times the measured one, and 0.7 to 1.6 for eight in ten. Such cells' Young's moduli average about a fifth under the measured ones, so the speeds are probably a tenth low.", "longitudinal_and_transverse_speeds_km_per_s": [4.54, 2.35], "at_300_k_w_per_m_k": 0.73, "at_high_temperature_w_per_m_k": 0.79}, "thermodynamics": {"method": "Our harmonic sums over the same r²SCAN+rVV10 modes of our DFT code, at constant volume.", "known_error": "They weren't checked against measurements. They leave out anharmonicity, expansion, the glass transition and the configurational entropy.", "heat_capacity_j_per_g_k": {"100 K": 0.204, "150 K": 0.282, "200 K": 0.343, "250 K": 0.39, "300 K": 0.426, "400 K": 0.474, "500 K": 0.503, "600 K": 0.522}, "vibrational_entropy_at_300_k_j_per_k_and_mole_of_atoms": 22.3, "zero_point_energy_mev_per_atom": 69.3}, "vibrations": {"method": "Our sums over the same harmonic r²SCAN+rVV10 modes and Allen–Feldman diffusivities of our DFT code, with the cells pooled. A participation ratio is 1 where all atoms share a mode's energy equally.", "known_error": "They weren't checked against measurements. In four cells of various glasses, VASP's wavenumbers agreed within about 5 cm⁻¹ (root mean square). So small a cell describes the lowest band poorly, and overstates a localised mode's participation ratio.", "columns": ["per cent of the modes", "their mean diffusivity in mm²/s", "per cent of the conductivity at 300 K", "their mean participation ratio at Γ", "per cent of the infrared intensity at Γ, by the Born charges of every cell"], "by_wavenumber_per_cm": {"0 to 100": [16.0, 0.435, 28.7, 0.18, 2.0], "100 to 200": [17.7, 0.314, 22.1, 0.35, 10.3], "200 to 300": [14.6, 0.347, 18.7, 0.39, 8.0], "300 to 400": [13.2, 0.371, 16.3, 0.4, 10.7], "400 to 500": [8.4, 0.275, 6.8, 0.36, 7.5], "500 to 600": [6.2, 0.134, 2.0, 0.23, 6.0], "600 to 700": [7.2, 0.155, 2.2, 0.19, 15.6], "700 to 800": [8.3, 0.132, 1.7, 0.14, 22.4], "800 to 900": [6.6, 0.164, 1.4, 0.11, 14.3], "900 to 1000": [1.7, 0.067, 0.1, 0.04, 2.9], "1000 to 1100": [0.1, 0.016, 0.0, 0.02, 0.3]}}, "dielectric_response": {"method": "Perturbation theory in r²SCAN+rVV10 by our DFT code, on a shifted 2×2×2 mesh, with the ions' part from the harmonic modes at Γ. One soft mode can dominate that part in a cell, so these are medians over every cell.", "known_error": "These weren't themselves checked against measurements. In 356 oxide cells both constants were a median 2% above those of a method in VASP, whose static constant erred by about 25% against measured oxides. That one was 1.6 to 1.8 times too high for five of nine films with much La or Zr, and only 0.4 to 0.6 of the four highest measured constants, those of Nb₂O₅, SrTa₂O₆, LaLuO₃ and a bismuth borate.", "electronic_dielectric_constant": 3.05, "static_dielectric_constant": 12.0, "mean_born_charges_e": {"Al": 2.48, "Ba": 2.6, "O": -2.0}}, "run_times": ["r²SCAN+rVV10 relaxation, perturbation theory with a field and Allen–Feldman sums in our DFT code, 6 runs (102 to 104 atoms): 483 to 661 s each on 16 vCPUs (AMD EPYC)."]}